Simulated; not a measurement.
{"formula": "LiGd2MoO6", "space_group": "C2/m", "property": "magnetic ground state among collinear orders", "method": {"name": "r²SCAN+U (U = 2.7 eV on Mo)", "program": "dft", "known_error": "On oxides and halides with a U in our tests, it told rightly whether a magnet has a net moment or is an antiferromagnet in 158 of 184, missed measured ordered moments by 0.3 μB on average, and gave an order to 10 of 11 that really have none. Its competing phases and elements may have used any of our builds. Put on one zero, their energies agreed within 0.13 meV per atom in nine of ten, but about one magnetic run in fifty ended in another state."}, "notes": ["The moments are spins alone, and a site's is that within a sphere whose radius is about 0.4 of its atom's shortest bond. That holds only a third to three quarters of a 4d or 5d ion's spin.", "A label such as O2 counts that element's sites, in the structure's order.", "The gap in r²SCAN+U may be too narrow, but a U on Mo or W can also open a gap in a crystal that is really a metal."], "caution": "Some of these results are doubtful; see the notes after them.", "structure": {"cell": {"a": 9.506, "b": 5.465, "c": 5.533, "beta": 123.99}, "sites": [["Li", "2a", 0, 0, 0], ["Gd", "4i", 0.2531, 0, 0.7867], ["Mo", "2d", 0, 0.5, 0.5], ["O", "4i", 0.2717, 0, 0.3916], ["O", "8j", 0.0687, 0.2539, 0.8153]], "relaxed_in": "r²SCAN+U (U = 2.7 eV on Mo)", "starting_structure": "a calculated one from the Alexandria database"}, "values": {"magnetic_order": "antiferromagnetic", "kind_of_order_is_decided_in_this_method": true, "net_moment_μB_per_formula_unit": 0.0, "site_moments_μB": {"Gd": [6.86, -6.86], "Mo": [0.51, -0.51], "O2": [0.03, -0.03]}, "list_of_orders": [{"order": "the ground state's order (spins opposed in none of the Mo–Mo pairs at 5.48 Å, all at 5.53 Å and all of the Gd–Gd pairs at 3.63 Å)", "energy_meV_per_magnetic_atom": -3.6}, {"order": "spins opposed in 2/3 of the Mo–Mo pairs at 5.48 Å, none at 5.53 Å and all of the Gd–Gd pairs at 3.63 Å", "energy_meV_per_magnetic_atom": -3.3}, {"order": "spins opposed in 2/3 of the Mo–Mo pairs at 5.48 Å, all at 5.53 Å and half of the Gd–Gd pairs at 3.63 Å", "energy_meV_per_magnetic_atom": -2.9}, {"order": "Gd opposed to Mo", "energy_meV_per_magnetic_atom": -1.0}, {"order": "parallel spins", "energy_meV_per_magnetic_atom": 0}]}, "ground_state": {"method": "r²SCAN+U", "program": "dft", "energy_above_hull_meV_per_atom": 70}, "notes_on_the_results": {"notes": ["By their coarse meshes of k-points, the list's energies can be several meV off.", "Another structure of this formula, one built by analogy with a form of LiLa₂MoO₆, in space group P2_1/c, lies 48 meV per atom below the crystal.", "Mo spins are parallel out to 5.48 Å, and opposed in all of the Mo–Mo pairs at 5.53 Å and in all at 5.59 Å. Gd spins are opposed in all of the Gd–Gd pairs at 3.63 Å and in all at 3.90 Å. The spins form alternating (001) layers, 1.3 to 2.0 Å apart.", "This is the lowest state found from 13 collinear starts. The list's distances and energies, per Gd or Mo atom, are from rougher runs with fewer k-points, on the structure relaxed from parallel spins. With the two compared states relaxed and with the full k-points, this state lies 3.7 meV per Gd or Mo atom below parallel spins. The list leaves out further states, from −2.8 up.", "The electrons with a U may settle in several states, and this is the lowest that a search found in this cell."]}}